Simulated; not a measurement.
{"formula": "Zr3Ir4Ge2Si2", "space_group": "Immm", "property": "optical response and colour of a metal", "method": {"name": "r²SCAN", "program": "dft", "known_error": "In our tests on 21 metals, its reflectance near 633 nm missed the measured one by 4 percentage points in the median, but by 19 to 28 in copper, TiN and AuAl₂, and in an earlier test by 38 in VN."}, "notes": ["The spectrum is that of independent particles, without local fields or spin–orbit coupling. The free electrons' damping isn't calculated, but taken as 0.1 eV. The transitions between bands are smeared by 0.1 eV, and their lifetimes, which would smooth peaks and dips, are left out.", "A reflectance is a flat surface's at normal incidence, and the colour is that of its mirror reflection in daylight. They and ε are means over polarisations. The film is free-standing and has that mean ε, and the sunlight is AM1.5G. The sphere is far smaller than the wavelength, and a value for a range is a mean over photon energy.", "The lowest plasmon is taken as the first energy at which ε₁ rises through zero with an ε₂ under 2, or under 5 if that zero is sharp. The strongest peak of energy loss can lie far higher. Over 8 eV ε₁ often grazes zero, so the plasmon can be many eV wide, and another zero could have counted. Its energy hasn't been tested against measurement."], "values": {"unscreened_plasma_energy_of_free_electrons_eV": 3.42, "least_unscreened_plasma_energy_over_polarisations_eV": 2.56, "polarisation_of_plasmon_and_onset": "along a", "lowest_plasmon_eV": 20.96, "interband_onset_eV": null, "reflectance_percent": {"450 nm": 49, "550 nm": 47, "633 nm": 49, "650 nm": 49}, "permittivity_at_633_nm": {"ε1": 7.5, "ε2": 19}, "interband_ε2": {"0.5 eV": 41, "0.75 eV": 21, "1 eV": 15, "1.25 eV": 18, "1.5 eV": 22, "2 eV": 19, "3 eV": 14, "5 eV": 11}, "colour_CIELAB": {"L*": 74, "a*": 1, "b*": -1, "C*": 1}, "sunlight_absorbed_by_an_opaque_piece_percent": 49, "daylight_through_a_10_nm_film_percent": 24, "width_of_hyperbolic_range_eV": 0.0, "absorption_of_a_small_sphere_in_water_um2_per_um3": {"400 to 700 nm": 12, "700 to 1350 nm": 5.2}, "mean_interband_ε2_from_800_to_2500_nm": 21}, "structure": {"cell": {"a": 3.901, "b": 6.902, "c": 13.217}, "sites": [["Zr", "2a", 0, 0, 0], ["Zr", "4j", 0.5, 0, 0.3757], ["Ir", "8l", 0, 0.2972, 0.3236], ["Ge", "4h", 0, 0.1963, 0.5], ["Si", "4i", 0, 0, 0.2176]], "relaxed_in": "r²SCAN", "starting_structure": "a guess, made by putting other elements into another crystal's structure, and relaxing or resizing it with learned potentials"}, "ground_state": {"method": "r²SCAN", "program": "dft", "energy_above_hull_meV_per_atom": 20, "magnetic_order": "none"}, "notes_on_the_results": {"notes": ["The free electrons' plasma energy is 3.42 eV (4.4 along a, 2.6 along b and 3.1 along c). The plasmon is given for light polarised along a, where the crystal conducts best. That polarisation's ε₁ first rises through zero at 1.17 eV, but with an ε₂ of 16 that is too damped to count as a plasmon. The lowest zero that is sharp, or has little loss, is the plasmon at 20.96 eV.", "Up to 8 eV, the mean ε₂ of the transitions between bands has a local peak of 22 at 1.5 eV. For light polarised along a, the ε₂ of the transitions between bands is already over 1 at 0.3 eV, the lowest energy that is looked at, so no onset is given. A clear window, in which it stays under 1 just above the plasmon, is looked for only where the plasmon lies under 5 eV.", "At 633 nm, depending on the polarisation, it reflects 47% along a, 50% along b and 49% along c, a contrast of 3 points.", "The absorption of a small sphere of it in water has no strong, clear peak between 0.5 and 5 eV, but rises to 40 μm² per μm³ by 5 eV. The sphere's plasmon needs ε₁ near −3.5 and a small ε₂.", "From 6.14 eV to 6.75 eV, ε₁ is negative for one polarisation and positive for another, and that is the widest of several such stretches. But to count as hyperbolic it has to be larger in size than ε₂ in both, and no such range is 0.05 eV wide. Within that stretch it comes nearest at 6.34 eV, where ε is −1.2 + 10i along a, 0.45 + 12i along b and 1.2 + 10i along c."]}, "run_times": {"this_property": ["r²SCAN single point with independent-particle optics (11 atoms, 432 k-points, 160 bands, k·p interpolation between the k-points): 3.2 min on 4 vCPUs (AMD EPYC)."]}}